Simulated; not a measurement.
{"material": "amorphous SiO₂/largely crystalline HfO₂ with an oxide layer of 75% Mg and 25% W", "family": "dipole layers between amorphous silica and largely crystalline hafnia", "design": {"dopant": "Mg", "codopant": "W", "share": 25}, "added_cations_1e14_per_cm2": {"Mg": 5.44, "W": 1.81}, "method": "Learned potentials made this structure. NEP89 quenched the two films, and PET-MAD relaxed them, and then, with every mass set to 25 u, melted the middle of the stack at 5000 K, held it at 3200 K for 4.5 ps, cooled it to 1400 K in 9 ps and then to 100 K, and relaxed it. r²SCAN at 500 eV (PAW, Γ point, dipole correction) then relaxed it for up to 12 steps, towards 0.12 eV/Å. Atoms tagged 0 stayed where the potentials put them, and those tagged 2 moved as one body. The undoped stacks' and crystalline oxides' values were calculated beforehand in the DFT code, with the same PAW files. A threshold shift is the vacuum step of a blank, which is the same stack with a layer of HfO₂, less this stack's.", "check_against_measurements": "This method missed its check: for six elements, differences between mean shifts were 0.32 V off, where 0.25 was allowed and predicting no change gives 0.44. That supports a large change's direction, and not its size. The other quantities are unchecked. No measured shift was compared for W.", "limits": "There is no silicon channel, gate metal or fixed charge, and the layer was put at the interface by hand. The potentials have no explicit long-range electrostatics. PET-MAD's energies favour large dipoles more than r²SCAN's do, so it probably exaggerates differences between layers. The slab's free faces can set its gap. The melt's height is fixed by an assumed volume for each oxide, which the added thickness mostly repeats.", "note": "This is one small glass. Its step scatters from glass to glass by 0.6 to 1.2 V, depending on the layer, so only the mean of many is a prediction. A state's shares are as the DFT code divides it among the atoms, and another division would give other shares.", "zero_of_the_shifts": "The blank only adds HfO₂ to HfO₂, which should shift nothing, yet its vacuum step lies 0.26 ± 0.05 V from that of the stack with no layer, for an unknown cause. So the zero of these shifts is unsure by about that much, and those from the blank were mostly more negative than the measured ones. This layer's mean shift is negative from the blank and positive from the stack with no layer, so the calculation doesn't show which way it moves a threshold.", "threshold_shift_of_all_cells_V": {"mean": -0.252, "standard_error": 0.067, "cells": 127, "mean_from_the_stack_with_no_layer": 0.016}, "r2SCAN": {"vacuum_step_hafnia_less_silica_eV": -1.504, "slab_gap_eV": 3.079, "highest_filled_state_shares": {"O": 0.95, "Si": 0.0, "Hf": 0.05, "Mg": 0.0, "W": 0.0}, "lowest_empty_state_shares": {"O": 0.38, "Si": 0.0, "Hf": 0.06, "Mg": 0.02, "W": 0.54}, "threshold_shift_V": -0.115, "largest_force_left_eV_per_angstrom": 0.057, "dopants": {"Mg": {"effective_coordination_number": 4.55, "oxygen_bond_angstrom": 2.047, "share_of_its_oxygens_on_Si": 0.36, "share_of_its_oxygens_on_Hf": 0.68}, "W": {"effective_coordination_number": 4.82, "oxygen_bond_angstrom": 1.863, "share_of_its_oxygens_on_Si": 0.09, "share_of_its_oxygens_on_Hf": 0.73}}, "Si_O_Si_bridges": 43, "oxygens_on_one_Si": 10, "O_O_bonds": 0}, "structure_from_the_learned_potentials": {"cell_angstrom": [10.5, 10.5, 29.0], "elements": "O O O O O O Si Si O Si Si O Si Si O O O Si O O O O O Si O Si O O O O O O Si O O Si Si Si O Si O O O O Si O O O Si O O Si Si Si O Si O O O Si O Si O O O Si O O O Si O O O Hf O Hf O O Hf O O O O O Hf Hf O O O O O O Hf O Hf O O O O Hf O O O O O O Hf Hf Hf Hf O O Hf O O O Hf Hf O O O Hf O O O Hf Hf Hf O Hf O O O Hf Hf O O Hf O O O O O Hf O O Mg O Mg Mg Mg O O W W Mg O O O O O O Mg O", "tags": "01001011010111000000111110000110010111011001010100001110001000111111111121122112221212221211211211112221111212112222212221212222212112111211211111111111111111111111", "positions_angstrom": [[6.141, 8.973, 7.54], [8.564, 3.217, 14.236], [9.391, 1.949, 9.3], [10.166, 5.298, 6.494], [0.67, 7.601, 10.097], [6.963, 2.756, 8.653], [6.984, 2.243, 10.272], [9.261, 3.528, 9.839], [1.742, 6.793, 5.722], [4.427, 8.822, 10.731], [8.683, 5.002, 7.1], [8.84, 7.335, 11.478], [4.034, 3.139, 10.322], [2.203, 8.481, 12.625], [5.403, 3.307, 6.695], [3.148, 7.397, 7.899], [1.824, 9.548, 8.223], [3.17, 6.574, 6.494], [3.683, 3.306, 8.673], [4.172, 9.455, 9.29], [5.72, 9.392, 11.532], [8.612, 4.956, 18.217], [0.294, 5.974, 12.458], [2.294, 2.823, 12.835], [4.544, 7.234, 10.46], [0.199, 6.823, 6.244], [8.494, 9.266, 6.816], [4.538, 7.1, 5.766], [6.724, 8.22, 5.245], [0.729, 2.657, 13.259], [3.361, 2.133, 13.856], [7.877, 6.436, 6.879], [0.592, 8.653, 8.81], [2.595, 4.46, 13.1], [10.077, 9.801, 9.294], [8.972, 0.479, 9.787], [10.441, 7.355, 11.536], [6.244, 8.971, 13.02], [7.638, 0.006, 9.054], [7.559, 6.452, 12.029], [4.518, 6.883, 15.148], [3.407, 5.007, 6.746], [8.854, 4.558, 8.674], [2.819, 2.594, 11.273], [5.357, 8.448, 6.183], [7.948, 1.017, 11.037], [4.016, 9.436, 6.525], [2.648, 6.923, 12.405], [8.147, 7.855, 6.034], [7.968, 3.675, 6.415], [6.979, 1.038, 6.707], [7.304, 10.127, 7.528], [3.948, 8.395, 14.94], [5.261, 5.824, 10.14], [7.502, 9.735, 13.665], [4.506, 4.257, 7.662], [0.11, 7.644, 7.646], [5.345, 5.358, 8.575], [6.594, 7.395, 12.925], [3.329, 9.028, 7.974], [9.567, 7.525, 5.266], [6.842, 2.643, 7.043], [5.387, 2.208, 10.612], [7.907, 3.466, 10.851], [3.111, 9.287, 11.593], [7.416, 10.334, 15.217], [4.414, 4.639, 10.853], [2.51, 8.724, 14.189], [6.758, 5.975, 10.714], [1.749, 5.833, 13.179], [0.59, 8.575, 12.434], [10.422, 3.966, 10.78], [10.462, 3.696, 23.753], [1.545, 7.338, 16.433], [1.653, 3.713, 18.244], [10.46, 10.387, 22.228], [5.211, 9.269, 21.94], [6.994, 0.146, 20.157], [3.574, 4.595, 18.25], [5.21, 6.547, 21.741], [5.211, 4.017, 21.931], [6.958, 3.698, 23.751], [5.31, 8.134, 18.113], [8.71, 9.272, 21.935], [5.244, 1.459, 19.635], [6.96, 5.136, 22.221], [10.463, 6.503, 23.693], [10.458, 1.254, 23.705], [6.934, 5.481, 20.188], [1.709, 9.267, 21.936], [9.954, 2.849, 19.304], [1.278, 0.962, 18.24], [1.71, 7.795, 23.325], [7.007, 9.143, 16.255], [10.475, 10.174, 17.081], [8.711, 4.022, 21.939], [5.53, 4.175, 14.006], [0.876, 0.845, 15.718], [3.53, 3.784, 16.212], [5.33, 6.73, 19.681], [5.218, 1.296, 21.744], [8.71, 6.549, 21.738], [3.457, 8.943, 23.755], [5.255, 5.603, 17.93], [5.365, 0.091, 18.209], [10.329, 3.19, 16.553], [4.756, 2.198, 15.314], [1.71, 2.548, 23.33], [8.43, 1.617, 19.64], [5.21, 7.796, 23.328], [3.604, 5.38, 20.12], [10.235, 7.954, 19.9], [10.462, 5.134, 22.222], [3.461, 6.5, 23.697], [1.715, 6.544, 21.739], [10.459, 8.944, 23.752], [3.46, 10.381, 22.227], [1.507, 7.15, 19.678], [6.96, 6.504, 23.696], [6.961, 8.945, 23.754], [8.711, 1.302, 21.744], [3.632, 9.38, 18.393], [1.712, 4.015, 21.935], [7.491, 5.915, 15.591], [3.462, 3.694, 23.752], [3.461, 5.133, 22.222], [8.71, 7.799, 23.323], [5.212, 2.55, 23.326], [3.463, 1.252, 23.696], [8.624, 6.642, 19.616], [1.706, 1.295, 21.747], [6.855, 2.589, 19.229], [8.877, 0.089, 18.356], [6.961, 10.387, 22.229], [7.049, 9.287, 18.435], [3.627, 1.17, 16.527], [6.254, 0.967, 15.103], [8.711, 2.549, 23.33], [3.434, 8.018, 19.84], [10.375, 8.405, 16.052], [6.965, 1.254, 23.704], [0.106, 5.912, 16.996], [6.999, 8.001, 20.02], [1.937, 2.153, 16.777], [8.154, 7.601, 17.891], [3.363, 8.74, 16.41], [2.108, 1.844, 19.803], [1.502, 8.779, 18.071], [5.98, 6.956, 16.596], [9.584, 3.938, 12.523], [3.807, 5.105, 14.723], [1.805, 6.106, 14.773], [0.111, 5.428, 19.826], [10.247, 4.255, 18.048], [7.184, 4.306, 14.766], [9.028, 6.967, 16.337], [2.401, 6.311, 17.936], [8.882, 0.418, 15.624], [3.462, 0.24, 20.04], [8.042, 5.255, 12.98], [6.575, 3.362, 16.131], [5.006, 9.205, 14.055], [9.967, 1.909, 14.811], [3.819, 2.749, 19.13]]}, "structure_after_r2SCAN": {"cell_angstrom": [10.5, 10.5, 29.0], "elements": "O O O O O O Si Si O Si Si O Si Si O O O Si O O O O O Si O Si O O O O O O Si O O Si Si Si O Si O O O O Si O O O Si O O Si Si Si O Si O O O Si O Si O O O Si O O O Si O O O Hf O Hf O O Hf O O O O O Hf Hf O O O O O O Hf O Hf O O O O Hf O O O O O O Hf Hf Hf Hf O O Hf O O O Hf Hf O O O Hf O O O Hf Hf Hf O Hf O O O Hf Hf O O Hf O O O O O Hf O O Mg O Mg Mg Mg O O W W Mg O O O O O O Mg O", "tags": "01001011010111000000111110000110010111011001010100001110001000111111111121122112221212221211211211112221111212112222212221212222212112111211211111111111111111111111", "positions_angstrom": [[6.141, 8.973, 7.54], [8.901, 3.395, 14.238], [9.391, 1.949, 9.3], [10.166, 5.298, 6.494], [0.827, 7.642, 10.094], [6.963, 2.756, 8.653], [7.022, 2.236, 10.266], [9.27, 3.534, 9.842], [1.742, 6.793, 5.722], [4.583, 8.85, 10.702], [8.683, 5.002, 7.1], [9.048, 7.374, 11.441], [4.124, 3.15, 10.302], [2.422, 8.518, 12.647], [5.403, 3.307, 6.695], [3.148, 7.397, 7.899], [1.824, 9.548, 8.223], [3.17, 6.574, 6.494], [3.683, 3.306, 8.673], [4.172, 9.455, 9.29], [5.94, 9.432, 11.383], [9.02, 5.125, 18.148], [0.525, 5.993, 12.452], [2.539, 2.91, 12.846], [4.67, 7.256, 10.452], [0.199, 6.823, 6.244], [8.494, 9.266, 6.816], [4.538, 7.1, 5.766], [6.724, 8.22, 5.245], [0.973, 2.818, 13.264], [3.614, 2.236, 13.858], [7.877, 6.436, 6.879], [0.592, 8.653, 8.81], [2.883, 4.536, 13.06], [10.077, 9.801, 9.294], [8.978, 0.478, 9.784], [10.643, 7.384, 11.545], [6.51, 9.092, 12.877], [7.638, 0.006, 9.054], [7.732, 6.52, 11.944], [4.861, 7.048, 15.09], [3.407, 5.007, 6.746], [8.854, 4.558, 8.674], [2.926, 2.628, 11.272], [5.357, 8.448, 6.183], [7.983, 1.01, 11.04], [4.016, 9.436, 6.525], [2.861, 6.975, 12.373], [8.147, 7.855, 6.034], [7.968, 3.675, 6.415], [6.979, 1.038, 6.707], [7.304, 10.127, 7.528], [4.309, 8.557, 14.868], [5.381, 5.84, 10.13], [7.791, 9.837, 13.504], [4.506, 4.257, 7.662], [0.11, 7.644, 7.646], [5.345, 5.358, 8.575], [6.817, 7.5, 12.85], [3.329, 9.028, 7.974], [9.567, 7.525, 5.266], [6.842, 2.643, 7.043], [5.428, 2.166, 10.597], [7.919, 3.47, 10.837], [3.345, 9.351, 11.658], [7.774, 10.482, 15.046], [4.583, 4.626, 10.853], [2.779, 8.729, 14.216], [6.901, 6.046, 10.645], [1.998, 5.874, 13.167], [0.806, 8.586, 12.46], [10.468, 3.993, 10.728], [10.905, 3.957, 23.637], [1.944, 7.553, 16.313], [2.078, 3.924, 18.162], [10.904, 10.647, 22.111], [5.654, 9.529, 21.824], [7.43, 0.389, 20.041], [3.999, 4.83, 18.142], [5.653, 6.807, 21.625], [5.654, 4.277, 21.815], [7.402, 3.958, 23.634], [5.714, 8.397, 18.031], [9.154, 9.532, 21.818], [5.702, 1.714, 19.523], [7.404, 5.396, 22.105], [10.906, 6.763, 23.576], [10.902, 1.514, 23.588], [7.355, 5.74, 20.073], [2.153, 9.527, 21.82], [10.392, 3.072, 19.227], [1.708, 1.175, 18.154], [2.153, 8.055, 23.208], [7.361, 9.313, 16.11], [10.909, 10.362, 17.0], [9.155, 4.282, 21.822], [5.834, 4.288, 13.936], [1.255, 1.057, 15.647], [3.908, 3.966, 16.133], [5.746, 6.982, 19.568], [5.662, 1.556, 21.627], [9.154, 6.809, 21.622], [3.901, 9.203, 23.639], [5.663, 5.858, 17.826], [5.817, 0.351, 18.092], [10.736, 3.424, 16.476], [5.128, 2.352, 15.226], [2.154, 2.808, 23.213], [8.875, 1.829, 19.518], [5.653, 8.056, 23.211], [4.028, 5.643, 20.004], [10.65, 8.191, 19.72], [10.906, 5.394, 22.105], [3.904, 6.76, 23.58], [2.158, 6.804, 21.622], [10.902, 9.204, 23.635], [3.904, 10.641, 22.11], [1.935, 7.383, 19.551], [7.403, 6.764, 23.579], [7.404, 9.205, 23.637], [9.155, 1.562, 21.627], [4.051, 9.658, 18.279], [2.156, 4.275, 21.818], [7.861, 6.072, 15.491], [3.905, 3.954, 23.636], [3.905, 5.393, 22.106], [9.153, 8.059, 23.207], [5.655, 2.81, 23.209], [3.906, 1.512, 23.58], [9.035, 6.877, 19.493], [2.15, 1.555, 21.63], [7.324, 2.827, 19.12], [9.292, 0.302, 18.21], [7.404, 10.647, 22.112], [7.458, 9.524, 18.312], [4.028, 1.366, 16.496], [6.622, 1.131, 14.933], [9.154, 2.809, 23.214], [3.828, 8.286, 19.72], [10.765, 8.602, 15.955], [7.408, 1.515, 23.588], [0.496, 6.167, 16.964], [7.448, 8.266, 19.906], [2.334, 2.378, 16.679], [8.451, 7.739, 17.738], [3.816, 9.0, 16.322], [2.556, 2.097, 19.69], [1.914, 9.016, 17.922], [6.424, 7.214, 16.517], [9.87, 4.076, 12.53], [4.16, 5.261, 14.639], [2.091, 6.164, 14.747], [0.542, 5.657, 19.741], [10.668, 4.486, 17.977], [7.497, 4.463, 14.705], [9.414, 7.169, 16.212], [2.822, 6.539, 17.817], [9.238, 0.555, 15.452], [3.916, 0.505, 19.933], [8.235, 5.324, 12.886], [6.869, 3.526, 16.077], [5.273, 9.377, 13.901], [10.298, 2.092, 14.791], [4.279, 3.012, 19.046]]}, "run_times": ["melt and quench of 2 cells with the learned potential PET-MAD, 64 runs (164 atoms): 1,999 to 5,488 s each on 4 vCPUs (AMD EPYC, Intel Xeon).", "r²SCAN relaxation, 128 runs (164 atoms): 104 to 896 s each on 16 vCPUs (AMD EPYC, Intel Xeon).", "HSE06 single point, 4 runs (164 atoms): 408 to 715 s each on 16 vCPUs (AMD EPYC, Intel Xeon)."]}